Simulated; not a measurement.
{"formula": "SiC", "space_group": "F-43m", "property": "the elastic constants, and the bulk, shear and Young's moduli", "method": {"name": "small strains, starting from the crystal as relaxed in rVV10", "program": "VASP 6.6.1", "run_in": "rVV10", "as_run": ["VASP strained the relaxed crystal, in rVV10."], "in_general": "The cell is strained slightly along each independent direction, its atoms are relaxed, and the elastic constants are read from the stresses, in the ground state's own method and magnetic order. The moduli are Hill's means for a dense polycrystal at 0 K. They say how a perfect crystal gives at first, and nothing of when it yields or breaks. Our DFT code, VASP or ABINIT gives the forces and stresses, and our own scripts fit the constants to them. Outside our DFT code they also relax the atoms, and they correct VASP's stress for its cutoff."}, "notes": ["VASP strained the relaxed crystal, in rVV10."], "values": {"bulk_modulus_in_GPa": 206, "shear_modulus_in_GPa": 189, "Young's_modulus_in_GPa": 434}, "structure": {"cell": {"a": 4.394}, "sites": [["Si", "4a", 0, 0, 0], ["C", "4c", 0.25, 0.25, 0.25]], "relaxed_in": "rVV10", "starting_structure": "a measured one from the Crystallography Open Database"}, "notes_on_the_results": {"notes": ["Elastic constants in GPa (atoms relaxed under strains of about 1%): C₁₁ = 382, C₁₂ = 117, C₄₄ = 240.", "A polycrystal, by Hill's mean: bulk modulus 206 GPa, shear modulus 189 GPa, Young's modulus 434 GPa, Poisson's ratio 0.15."]}, "run_times": {"this_calculation": ["The learned potential PET-OMat, finite-difference Hessian to precondition DFT's relaxation, 2 runs (2 atoms): 8 to 9 s each on 4 vCPUs (AMD EPYC).", "VASP, rVV10 relaxation in a fixed cell for the elastic constants, 2 runs (2 atoms, 10×10×10 k-mesh, 2 steps): 16 to 24 s each on 16 vCPUs (AMD EPYC).", "Together these used 12 vCPU-minutes."]}}